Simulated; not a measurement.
{"step": "RhF6* → RhF5* + F*", "face": "Rh(111)", "about": "Part of a network of reactions for the thermal atomic layer deposition of Rh on itself. The slab was cut from the crystal at rev-vdW-DF2's lattice (a = 3.811 Å), and is 6.6 Å thick, with its lowest 50% of atoms held. In rev-vdW-DF2's tests of this slab with Cl, CO and an adatom, a finer k-mesh than the energies' moved an energy of adsorption by up to 0.01 eV (0.6%), a wider cell (where the site was the same) by 0.04 eV (2.1%), and more held layers by 0.06 eV (3.0%), where the percentages are of those energies' mean size. The clean slab has no moment in rev-vdW-DF2, but r²SCAN+rVV10 has a magnetic state that is 3 meV an atom lower, which isn't used.", "method": "Plane-wave PAW DFT in our DFT code. rev-vdW-DF2 made the structures and vibrations, from starts that learned potentials proposed, and r²SCAN+rVV10, optB88-vdW and RPBE are single points on those structures. optB88-vdW is close kin to rev-vdW-DF2, so their agreement shows little, and RPBE has no dispersion, so it binds large fragments too weakly. A star marks what is adsorbed. Each fragment is alone in its cell on a clean face, where a film that grows is crowded and rough. Energies are electronic, with no zero-point energy unless they say so. The slab is Rh64, with its lowest 32 atoms held, in a cell of 1.01 nm² by 25 Å, with a dipole correction. Its k-mesh is 2×2 shifted for structures and 3×3 shifted for energies, which are extrapolated from a Gaussian smearing of 0.2 eV. Each energy had a search for lower electronic states. rev-vdW-DF2's also tested for a magnet, and the other methods have spin only where it found one. Wavenumbers are with the slab held still, so by the reduced mass the stretch of a bond to one of its atoms is too low, by up to about half where that atom is much the lighter. Reactants and products are each at their lowest found, and apart, from runs that aren't among those timed here. For a metal complex that any cycle doses, a whole silane, H2, O2, O3 and N2O, that is only among the forms in which it lands from the gas. Free molecules and solids were relaxed in rev-vdW-DF2 too, in cells and meshes of their own, and each method has one cutoff for them and the slab. Atoms count as bonded within 1.22 times the sum of their covalent radii plus 0.1 Å, and hollows of different stacking aren't told apart.", "search": "The learned potential PET-MAD began 18 scans and 40 guesses with the bonds half made, and refined the lowest, which it also tried at 24 other places. Another learned potential climbed from 32 copies of the lowest tops. DFT tried 3 of the lowest paths, and a lower one may exist. Moves between sites and conformers are taken to be faster than the step. One calculator jumped between all these structures, which is the likely cause of any warning on its trajectory's energy.", "known_errors": ["Against 15 barriers of small molecules on Ru, Rh, Ir and NiAl, derived from measurements (three are those of functionals that match molecular beams, one of them RPBE), the mean absolute error was 0.41 eV (46% of the mean size) in rev-vdW-DF2, 0.50 (55%) in r²SCAN+rVV10, 0.35 (39%) in optB88-vdW and 0.16 (18%) in RPBE. On average rev-vdW-DF2 put the 7 from the gas 0.56 eV (77%) too low, the 5 splittings on the surface 0.29 eV (31%) too low and the 3 recombinations 0.28 eV (22%) too high. In rev-vdW-DF2, 29 differences between them of over 0.2 eV (0.87 on average) were 58% off, and 86% had the right sign. So rev-vdW-DF2 missed our pass mark (0.2 eV and 25%, with differences under 50% off and 85% right in sign). RPBE met it. Trends between faces are barely tested. No measured case had a halogen, a precursor or a large ligand, or was on Mo or a silicide.", "In all 26 whole reactions that were checked against tabulated enthalpies (of metal halides, carbonyls and RuO₄), all four methods put the way from the gaseous precursor to the film too far uphill, by a mean 1.6 to 1.9 eV a molecule (47% to 57% of the mean size). Their spread doesn't show this error, and how it's shared among the steps is unknown.", "A random 162 steps were searched again on PET-MAD alone, about three times as hard and from another seed. In rev-vdW-DF2 its top was over 0.1 eV lower (about 14% of a typical barrier) in 24, and that much higher in 11. Only 10 of the lower ones were converged saddles that lead to the products, and those were at most 0.5 eV lower.", "As a test of the program alone, VASP made r²SCAN+rVV10 single points on the same structures for 1099 steps of smaller fragments without spin. Its barriers differed from our DFT code's by a mean 0.004 eV (0.6% of their mean size), and by at most 0.03."], "outcome": "The top is a saddle that was converged on DFT's forces, with a negative curvature along its mode. DFT relaxations from its two sides gave the structures before and after it. Those could stop at 0.05 eV/Å, so either may be a shelf and no true minimum.", "top_above_the_reactants_eV": {"rev-vdW-DF2": 0.32, "r²SCAN+rVV10": 0.07, "optB88-vdW": 0.3, "RPBE": 0.77, "range": "0.70 eV, 192% of their mean size (0.25 eV without RPBE)"}, "top_above_the_free_molecule_eV": {"rev-vdW-DF2": -3.76, "r²SCAN+rVV10": -4.65, "optB88-vdW": -4.01, "RPBE": -2.29, "range": "2.36 eV, 64% of their mean size (0.89 eV without RPBE)", "signs": "agree"}, "reaction_energy_eV": {"rev-vdW-DF2": -1.2, "r²SCAN+rVV10": -1.62, "optB88-vdW": -1.16, "RPBE": -0.67, "range": "0.95 eV, 82% of their mean size (0.46 eV without RPBE)", "signs": "agree"}, "rates": {"about": "By transition-state theory, at kT/h over the highest in free energy of the top and the two sides, with no tunnelling, diffusion or count of equivalent paths. Where two fragments meet, a constant is per site, and is to be multiplied by both coverages. The adsorbate's atoms vibrate harmonically on a rigid slab, with imaginary modes and those under 50 cm⁻¹ raised to that, which understates the entropy of what is loosely bound.", "°C": [200, 300, 400], "forward": {"rev-vdW-DF2_zero_point_change_to_the_top_eV": -0.04, "rev-vdW-DF2_prefactor_over_the_top_at_300_°C_per_s": "4.1e+12", "log10_rate_constant_per_s": {"rev-vdW-DF2": [9.7, 10.2, 10.6], "r²SCAN+rVV10": [12.2, 12.4, 12.4], "optB88-vdW": [9.8, 10.4, 10.7], "RPBE": [4.8, 6.2, 7.2], "range": [7.4, 6.2, 5.2], "range_without_RPBE": [2.5, 2.2, 1.8]}}, "backward": {"rev-vdW-DF2_zero_point_change_to_the_top_eV": -0.02, "rev-vdW-DF2_prefactor_over_the_top_at_300_°C_per_s": "5.7e+12", "log10_rate_constant_per_s": {"rev-vdW-DF2": [-3.3, -0.4, 1.5], "r²SCAN+rVV10": [-5.1, -2.0, 0.2], "optB88-vdW": [-2.6, 0.1, 2.0], "RPBE": [-2.4, 0.3, 2.2], "range": [2.7, 2.3, 2.0], "range_without_RPBE": [2.5, 2.1, 1.8]}}, "from_the_gas": {"about": "Of an ideal gas that is trapped at every collision, and then either leaves or takes this step, on 15 sites a nm².", "collisions_per_site_and_s_at_10_Pa": [5500.0, 5000.0, 4600.0], "log10_chance_per_collision": {"rev-vdW-DF2": [0.0, 0.0, 0.0], "r²SCAN+rVV10": [0.0, 0.0, 0.0], "optB88-vdW": [0.0, 0.0, 0.0], "RPBE": [0.0, 0.0, 0.0], "range": [0.0, 0.0, 0.0], "range_without_RPBE": [0.0, 0.0, 0.0]}}}, "in_rev-vdW-DF2": {"apart": {"RhF6*": "F to 1 Rh (×3)", "RhF5*": "Rh to 2 Rh; F to 1 Rh (×4)", "F*": "F to 3 Rh"}, "along_the_path": {"before": {"eV_against_the_top_on_the_structures_mesh": -0.02, "parting_Rh1–F6_Å": 2.2, "bonded": "Rh to 1 Rh; F to 1 Rh (×2); F to 2 Rh (×2)"}, "top": {"eV_against_the_top_on_the_structures_mesh": 0.0, "parting_Rh1–F6_Å": 2.43, "bonded": "Rh to 1 Rh; F to 1 Rh (×2); F to 2 Rh (×2)"}, "after": {"eV_against_the_top_on_the_structures_mesh": -1.26, "parting_Rh1–F6_Å": 5.64, "bonded": "Rh to 1 Rh; F to 1 Rh (×4); F to 3 Rh"}}, "at_the_top": {"bonds_to_the_slab_Å": {"Rh1–Rh(s)": [2.57], "F3–Rh(s)": [2.2], "F5–Rh(s)": [2.2], "F6–Rh(s)": [2.14, 2.15], "F7–Rh(s)": [2.19, 2.2]}, "own_bonds_Å": {"Rh1–F2": 1.87, "Rh1–F3": 2.05, "Rh1–F4": 1.88, "Rh1–F5": 2.05, "Rh1–F7": 2.16}, "bader_charge_e": -1.68, "bader_charges_e": {"Rh1": 1.55, "F2": -0.46, "F3": -0.58, "F4": -0.45, "F5": -0.58, "F6": -0.58, "F7": -0.59}, "work_function_eV": {"clean": 5.43, "with_it": 7.16}, "d_band_centre_of_the_bonded_atoms_when_clean_eV": -1.77, "largest_move_of_a_slab_atom_Å": 0.12, "wavenumbers_cm-1": "120i 41 67 76 107 127 138 165 180 190 213 222 232 252 268 375 378 405 422 579 606", "structure_Å": "Rh1 0.00 0.00 2.51; F2 0.00 -1.35 3.81; F3 -2.03 -0.01 2.22; F4 0.03 1.27 3.90; F5 2.03 -0.02 2.21; F6 -0.01 -2.28 1.65; F7 -0.01 1.99 1.66; Rh(s) 0.00 -0.02 -0.06; Rh(s) -2.69 0.00 0.12; Rh(s) 2.69 -0.01 0.12; Rh(s) -1.35 -2.35 -0.01; Rh(s) 1.35 -2.35 -0.01; Rh(s) -1.38 2.37 -0.02; Rh(s) 1.36 2.37 -0.01"}}, "notes": ["RhF6* is taken as it lands from the gas, with no full bond from its Rh to the slab. A form with one may be much lower, and may be the one in which it lands on another face."], "notes_on_the_results": {"doubts": ["RhF6* has a moment, but r²SCAN+rVV10 would make the whole slab a magnet. So that method ran without spin, and its energy includes rev-vdW-DF2's change with spin, of -0.07 eV."]}, "run_times": ["a search for a fragment's poses with the learned potential PET-MAD (71 atoms): 843 s on 16 vCPUs (AMD EPYC).", "a search for a step's saddles with the learned potential PET-MAD (71 atoms): 796 s on 16 vCPUs (AMD EPYC).", "rev-vdW-DF2 search for a saddle and its ends in our DFT code, with the learned potential PET-MAD choosing the steps (71 atoms): 1,298 s on 16 vCPUs (Intel Xeon).", "rev-vdW-DF2 relaxation of a slab in our DFT code (64 atoms): 27 s on 16 vCPUs (AMD EPYC).", "rev-vdW-DF2 single point on a slab in our DFT code, with a search for lower electronic states, 3 runs (64 to 71 atoms): 18 to 312 s each on 16 vCPUs (AMD EPYC).", "r²SCAN+rVV10 single point on a slab in our DFT code, with a search for lower electronic states, 2 runs (64 to 71 atoms): 101 to 227 s each on 16 vCPUs (AMD EPYC).", "optB88-vdW single point on a slab in our DFT code, with a search for lower electronic states, 2 runs (64 to 71 atoms): 40 to 80 s each on 16 vCPUs (AMD EPYC).", "RPBE single point on a slab in our DFT code, with a search for lower electronic states, 2 runs (64 to 71 atoms): 29 to 59 s each on 16 vCPUs (AMD EPYC).", "searches for saddles and their ends with a learned potential, and not DFT (71 atoms): 18 s on one shared H100.", "rev-vdW-DF2 force constants of an adsorbate by finite differences in our DFT code, 2 runs (71 atoms): 264 to 405 s each on 16 vCPUs (AMD EPYC)."]}